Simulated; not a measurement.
{"formula": "CaTaB4", "space_group": "P6/mmm", "property": "relaxed structure and formation energy", "method": {"name": "r²SCAN", "program": "dft", "known_error": "On alloys and other crystals with few anions or none in our tests, it missed measured formation enthalpies by 0.05 eV per atom and volumes by 1.5% on average. Its competing phases and elements may have used one too. Put on one zero, their energies agreed within 0.13 meV per atom in nine of ten, but about one magnetic run in fifty ended in another state."}, "notes": ["A learned potential took the relaxation's first steps, and DFT finished it. No distortion of lower symmetry was looked for, except any that an order of spins or orbitals brings, so the crystal may be unstable against one.", "The values with spin–orbit coupling rest on a further run, with no atom moved. All the others leave it out.", "The hull is built from a list of measured and predicted phases of these elements, in the same method. Most of those were relaxed by a learned potential and then loosely by DFT, which in a few left the potential's cell as it was.", "In our tests the cohesive energies of 22 transition metals missed by 0.4 eV per atom on average, and a compound carries its elements' errors in proportion.", "The states at the Fermi level are averaged over about 0.1 eV.", "The formation energy is relative to fcc Ca, bcc Ta and α-rhombohedral B.", "Our list of phases has no other structure of this formula, so none was compared."], "structure": {"cell": {"a": 3.1, "c": 7.465}, "sites": [["Ca", "1a", 0, 0, 0], ["Ta", "1b", 0, 0, 0.5], ["B", "4h", "1/3", "2/3", 0.2771]], "relaxed_in": "r²SCAN", "before_relaxation": {"source": "a calculated one, made by putting other elements into a structure from the Materials Project or the Crystallography Open Database and relaxing it with the learned potential PET-OMat", "space_group": "P6/mmm", "cell": {"a": 3.119, "c": 7.415}, "sites": [["Ca", "1a", 0, 0, 0], ["Ta", "1b", 0, 0, 0.5], ["B", "4h", "1/3", "2/3", 0.2769]]}}, "values": {"formation_energy_eV_per_atom": -0.595, "energy_above_hull_meV_per_atom": 0, "cohesive_energy_eV_per_atom": 6.4, "band_gap_eV": 0.0, "states_at_fermi_level_per_eV_per_atom": 0.3, "unenhanced_sommerfeld_coefficient_mJ_per_K2_per_mol_of_atoms": 0.71, "density_g_per_cm3": 7.06, "volume_Å3_per_atom": 10.36, "magnetic_order": "none", "formation_energy_with_spin_orbit_eV_per_atom": -0.593, "band_gap_with_spin_orbit_eV": 0.0, "states_at_fermi_level_with_spin_orbit_per_eV_per_atom": 0.3, "dimensions_of_bonding": 3, "is_polar": false, "nearest_neighbours_Å": {"B–B": 1.79, "Ta–B": 2.44, "Ca–B": 2.74}, "neighbours": {"Ca": "12 B at 2.74 Å and 6 Ca at 3.10 Å", "Ta": "12 B at 2.44 Å and 6 Ta at 3.10 Å", "B": "3 B at 1.79 Å, 3 Ta at 2.44 Å and 3 Ca at 2.74 Å"}, "shortest_distances_of_other_pairs_Å": {"Ca–Ta": 3.73}, "lowest_mixture_of_other_formulas": [{"formula": "CaB4", "space_group": "P4/mbm", "share_of_atoms": 0.625, "formation_energy_eV_per_atom": -0.466, "structure_is_from": "the Materials Project"}, {"formula": "TaB", "space_group": "Cmcm", "share_of_atoms": 0.333, "formation_energy_eV_per_atom": -0.884, "structure_is_from": "the Materials Project"}, {"formula": "Ca", "share_of_atoms": 0.042}], "energy_above_that_mixture_meV_per_atom": -9}, "notes_on_the_results": {"notes": ["The relaxed crystal is itself among the listed phases, one from OQMD.", "No lower state came from starting with parallel or opposed spins."]}, "run_times": {"relaxation_and_ground_state": ["The learned potential PET-MAD, first guess at the structure, which DFT may not use (6 atoms): 10 s on 4 vCPUs (Intel Xeon).", "r²SCAN single point, 9 runs: from 5 s (6 atoms, 720 k-points, light settings) to 12 s (6 atoms, 1,792 k-points) on 4 vCPUs (AMD EPYC), summing to 77 s.", "r²SCAN single point, 2 runs (12 atoms, spin-polarised, light settings): 6 s (360 k-points) and 6 s (432 k-points) on 16 vCPUs (AMD EPYC).", "r²SCAN relaxation (6 atoms, 720 k-points, 7 steps): 16 s on 4 vCPUs (AMD EPYC).", "r²SCAN single point with band energies (6 atoms, 1,014 k-points, bands at 260 k-points): 10 s on 4 vCPUs (AMD EPYC).", "r²SCAN single point with density of states (6 atoms, 400 k-points, 3,200-point k-mesh for the density of states): 9 s on 4 vCPUs (AMD EPYC).", "r²SCAN+SOC single point with density of states (6 atoms, 400 k-points, 3,200-point k-mesh for the density of states): 11 s on 16 vCPUs (AMD EPYC).", "Together these used 14 vCPU-minutes."]}}